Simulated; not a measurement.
{"step": "Co(iPr-amd)2* + H* → Co(iPr-amd)* + HiPr-amd*", "covered_by": "H*, 9 in the cell, or 6.1 a nm²", "abbreviations": {"HiPr-amd": "N,N'-diisopropylacetamidine, C8H18N2", "iPr-amd": "N,N'-diisopropylacetamidinate, C8H17N2"}, "face": "CoSi₂(111)", "about": "Part of a network of reactions for the thermal atomic layer deposition of CoSi2 on itself. The slab was cut from the crystal at rev-vdW-DF2's lattice (a = 5.349 Å), and is 10.7 Å thick, with its lowest 50% of atoms held and Si outermost. In rev-vdW-DF2 it had the lowest surface energy of 18 endings of 9 low-index faces that aren't polar, each in its smallest cell, at chemical potentials midway between those of the film's equilibria with its two neighbouring solids. In rev-vdW-DF2's tests of this slab with Cl, CO and an adatom, a finer k-mesh than the energies' moved an energy of adsorption by up to 0.02 eV (1.6%), a wider cell (where the site was the same) by 0.01 eV (1.2%), and more held layers by 0.09 eV (7.5%), where the percentages are of those energies' mean size.", "method": "Plane-wave PAW DFT in our DFT code. rev-vdW-DF2 made the structures and vibrations, from starts that learned potentials proposed, and r²SCAN+rVV10, optB88-vdW and RPBE are single points on those structures. optB88-vdW is close kin to rev-vdW-DF2, so their agreement shows little. RPBE has no dispersion, so it binds large fragments too weakly, to the slab and to each other. A star marks what is adsorbed. Energies are electronic, with no zero-point energy unless they say so. PET-MAD ran with D3 dispersion. The slab is Co48Si96, with its lowest 72 atoms held, in a cell of 1.49 nm² by 30 Å, with a dipole correction. Its k-mesh is 2×2 shifted for structures and 3×3 shifted for energies, which are extrapolated from a Gaussian smearing of 0.2 eV. Each energy had a search for lower electronic states. rev-vdW-DF2's also tested for a magnet, and the other methods have spin only where it found one. In a bond or a structure the slab's atoms are marked (s) and the layer's (l), and z is from the slab's highest atom under the layer alone. Atoms count as bonded within 1.22 times the sum of their covalent radii plus 0.1 Å, and hollows of different stacking aren't told apart. Wavenumbers are with the slab held still, so by the reduced mass the stretch of a bond to one of its atoms is too low, by up to about half where that atom is much the lighter. The layer is held still too, so the stretch of a heavy atom's bond to one of its light atoms can be several times too low. The layer's copies are spectators, and whatever the equation names is added to them. Every structure has that same count, which stay whole on the slab but are arranged anew, and its energy is taken against the layer alone, as its own search arranged it, which needn't be the lowest way. What is added can squeeze the spectators into the rest of a small cell, which can cost more than on a wide face at this coverage. Only a metal atom that is added, bare or in a complex, may bond to spectators, and not if one of its ligands is their like. Any other bond to one counts as another species, and so as another step. Whether such a layer would form, or last at a process's temperature, isn't tested here. Each reactant and product is at its lowest found, in a cell of its own with the whole layer. But Co(iPr-amd)2* was sought by landing the free molecule, so a lower form may lie behind a barrier. A path may pass through such a form, and the values still count from the given one.", "the_layer_alone_in_rev-vdW-DF2": {"copies_by_their_bonds": {"H to 1 Co and 1 Si": 9}}, "search": "The learned potential PET-MAD began 64 scans, tried tops in 96 further arrangements of the spectators, and refined the lowest. A further search put DFT's top on the clean face among the spectators. Another search began from a low pose of Co(iPr-amd)2* that DFT had relaxed. DFT tried only the lowest few paths, and a lower one may exist. Moves between sites, of the spectators too, are taken to be faster than the step.", "known_errors": ["Against 15 barriers of small molecules on Ru, Rh, Ir and NiAl, derived from measurements (three are those of functionals that match molecular beams, one of them RPBE), the mean absolute error was 0.41 eV (46% of the mean size) in rev-vdW-DF2, 0.50 (55%) in r²SCAN+rVV10, 0.35 (39%) in optB88-vdW and 0.16 (18%) in RPBE. On average rev-vdW-DF2 put the 7 from the gas 0.56 eV (77%) too low, the 5 splittings on the surface 0.29 eV (31%) too low and the 3 recombinations 0.28 eV (22%) too high. In rev-vdW-DF2, 29 differences between them of over 0.2 eV (0.87 on average) were 58% off, and 86% had the right sign. So rev-vdW-DF2 missed our pass mark (0.2 eV and 25%, with differences under 50% off and 85% right in sign). RPBE met it. Trends between faces are barely tested. No measured case had a halogen, a precursor or a large ligand, or was on Mo or a silicide.", "In all 26 whole reactions that were checked against tabulated enthalpies (of metal halides, carbonyls and RuO₄), all four methods put the way from the gaseous precursor to the film too far uphill, by a mean 1.6 to 1.9 eV a molecule (47% to 57% of the mean size). Their spread doesn't show this error, and how it's shared among the steps is unknown.", "That check is of clean faces. Among spectators only two values were checked, water's binding among O on Ru and CO's barrier to burning among O on Rh (with 0.44 of a layer, against the measured 0.5), and the mean absolute error was 0.18 eV (20% of the mean size) in rev-vdW-DF2, 0.33 (37%) in r²SCAN+rVV10, 0.18 (21%) in optB88-vdW and 0.27 (30%) in RPBE. These are too few for a pass.", "A lower arrangement may exist. A fragment that is no step's reactant has seldom had such a start.", "Of 161 random states and tops on covered faces, a search twice as long from another seed found one lower by over 0.1 eV for 29 (18%), by 1.12 eV at most, and only a higher one for 25. It found one for 1 of the 2 that had none.", "In 14 random cases with no spin in the narrower cells, VASP's r²SCAN+rVV10 gave the saddles' heights over their two ends within 0.008 eV of this program's on average (1.0% of their mean size), and 0.04 eV at worst."], "outcome": "The top is a saddle that was converged on DFT's forces, with a negative curvature along its mode. DFT relaxations from its two sides gave the structures before and after it. Those could stop at 0.05 eV/Å, so either may be a shelf and no true minimum. It's the highest point of a path of several stages, not all of which DFT followed. The reactants are still whole on both sides of this saddle, so it only changes how they're bound. A further search went on from there towards the products, and its top lies 0.43 eV lower in rev-vdW-DF2, though that is no converged saddle.", "top_above_the_reactants_eV": {"covered": {"rev-vdW-DF2": 1.15, "r²SCAN+rVV10": 1.39, "optB88-vdW": 1.22, "RPBE": 1.01, "range": "0.38 eV, 32% of their mean size (0.24 eV without RPBE)"}}, "rates": {"about": "By transition-state theory, at kT/h over the highest in free energy of the top and the two sides, with no tunnelling, diffusion or count of equivalent paths. Where two fragments meet, a constant is per site, and is to be multiplied by both coverages. The adsorbate's atoms vibrate harmonically on a rigid slab, with imaginary modes and those under 50 cm⁻¹ raised to that, which understates the entropy of what is loosely bound. They leave out the layer's own vibrations and the entropy of its arrangements. The products apart have no energy here, so no rise to them is counted.", "°C": [200, 300, 400], "forward": {"rev-vdW-DF2_zero_point_change_to_the_top_eV": -0.05, "rev-vdW-DF2_prefactor_over_the_top_at_300_°C_per_s": "2.6e+13", "log10_rate_constant_per_s": {"rev-vdW-DF2": [1.7, 3.8, 5.3], "r²SCAN+rVV10": [-0.9, 1.6, 3.4], "optB88-vdW": [0.9, 3.1, 4.7], "RPBE": [3.1, 5.0, 6.3], "range": [4.0, 3.4, 2.9], "range_without_RPBE": [2.6, 2.2, 1.9]}}}, "in_rev-vdW-DF2": {"apart": {"Co(iPr-amd)2*": "Co to 1 Co and 2 Si; N to 1 Si (×2)", "H*": "H to 1 Si"}, "along_the_path": {"before": {"eV_against_the_top_on_the_structures_mesh": -0.04, "parting_Co1–N7_Å": 1.88, "forming_N7–H56_Å": 2.57, "bonded": "N to 1 Si; H to 1 Co and 1 Si"}, "top": {"eV_against_the_top_on_the_structures_mesh": 0.0, "parting_Co1–N7_Å": 1.88, "forming_N7–H56_Å": 2.51, "bonded": "N to 1 Si; H to 1 Co and 1 Si"}, "after": {"eV_against_the_top_on_the_structures_mesh": -0.42, "parting_Co1–N7_Å": 1.88, "forming_N7–H56_Å": 2.49, "bonded": "N to 1 Si (×2); H to 1 Co and 1 Si"}}, "at_the_top": {"bonds_to_the_slab_Å": {"N18–Si(s)": [2.02], "H56–Co(s)": [1.59], "H56–Si(s)": [1.71]}, "own_bonds_Å": {"C2–C6": 1.49, "Co1–N7": 1.88, "C6–N7": 1.3, "N7–C8": 1.47, "C8–C10": 1.53, "C8–C14": 1.53, "Co1–N18": 2.1, "C6–N18": 1.45, "N18–C19": 1.52, "C19–C21": 1.53, "C19–C25": 1.52, "C29–C33": 1.5, "Co1–N34": 1.92, "C33–N34": 1.31, "N34–C35": 1.47, "C35–C37": 1.53, "C35–C41": 1.52, "Co1–N45": 1.96, "C33–N45": 1.37, "N45–C46": 1.49, "C46–C48": 1.52, "C46–C52": 1.54}, "bader_charge_e": -0.69, "bader_charges_e": {"Co1": 0.82, "C2": 0.0, "C6": 0.9, "N7": -1.13, "C8": 0.35, "C10": 0.02, "C14": 0.02, "N18": -1.19, "C19": 0.29, "C21": 0.02, "C25": 0.01, "C29": -0.0, "C33": 0.98, "N34": -1.13, "C35": 0.36, "C37": 0.03, "C41": 0.02, "N45": -1.05, "C46": 0.34, "C48": 0.01, "C52": 0.01}, "work_function_eV": {"the_layer_alone": 4.53, "with_it": 3.09}, "moment_of_the_cell_μB": 0.44, "wavenumbers_cm-1": "16i 47 52 65 73 77 80 84 101 103 109 115 119 123 128 146 152 167 169 177 179 186 187 205 216 221 222 227 242 251 255 257 271 273 281 290 304 315 376 387 395 407 410 419 431 434 439 466 493 505 529 531 575 611 660 676 762 775 792 818 859 863 893 895 898 900 904 907 925 929 930 934 939 948 966 990 998 1003 1032 1076 1101 1111 1117 1120 1125 1131 1139 1149 1157 1157 1160 1193 1268 1293 1300 1304 1315 1328 1333 1336 1338 1342 1343 1346 1348 1349 1360 1363 1363 1366 1367 1407 1412 1412 1416 1417 1422 1422 1423 1424 1428 1433 1434 1438 1438 1444 1447 1449 1450 1454 1456 1529 1574 1604 2886 2902 2915 2931 2933 2935 2939 2944 2947 2949 2953 2954 2977 2982 2989 2990 2996 3000 3006 3009 3010 3011 3011 3014 3019 3023 3024 3027 3029 3032 3044 3047 3055 3069", "to_the_nearest_spectators_Å": ["H30–H(l) 2.16", "H15–H(l) 2.20", "H5–H(l) 2.38"]}}, "notes": ["Some of the clean face's values are from a cell of another width."], "doubts": ["Some of these results are doubtful; see the notes after them."], "notes_on_the_results": {"doubts": ["On the clean face, past the top the new bond has formed, but the products are still joined. DFT didn't follow the rest of the way, so the barrier may be too low."]}, "run_times": ["a search for a fragment's layers with the learned potential PET-MAD (179 atoms): 4,039 s on 16 vCPUs (Intel Xeon).", "anneals by molecular dynamics, and relaxations with a learned potential, and not DFT (153 atoms): 108 s on one shared H100.", "relaxations with a learned potential, and not DFT (153 atoms): 1 s on one shared H100.", "rev-vdW-DF2 relaxation of a slab in our DFT code, 4 runs (153 atoms): 73 to 354 s each on 16 vCPUs (AMD EPYC, Intel Xeon).", "rev-vdW-DF2 single point on a slab in our DFT code, with a search for lower electronic states, 3 runs (153 atoms): 43 to 1,277 s each on 16 vCPUs (Intel Xeon).", "a search for a fragment's poses with the learned potential PET-MAD (199 atoms): 2,814 s on 16 vCPUs (AMD EPYC).", "a search for a step's saddles with the learned potential PET-MAD, 5 runs (200 to 209 atoms): 922 to 17,300 s each on 16 vCPUs (AMD EPYC, Intel Xeon).", "a search for a fragment's poses among spectators with the learned potential PET-MAD (208 atoms): 1,398 s on 16 vCPUs (Intel Xeon).", "rev-vdW-DF2 search for a saddle and its ends in our DFT code, with the learned potential PET-MAD choosing the steps, 4 runs (209 atoms): 2,880 to 23,879 s each on 16 vCPUs (AMD EPYC, Intel Xeon, Intel Xeon 6975P-C).", "r²SCAN+rVV10 single point on a slab in our DFT code, with a search for lower electronic states (153 atoms): 252 s on 16 vCPUs (AMD EPYC).", "optB88-vdW single point on a slab in our DFT code, with a search for lower electronic states (153 atoms): 73 s on 16 vCPUs (AMD EPYC).", "RPBE single point on a slab in our DFT code, with a search for lower electronic states (153 atoms): 84 s on 16 vCPUs (AMD EPYC).", "rev-vdW-DF2 relaxation of a held top in our DFT code, with the learned potential PET-MAD choosing the steps, 2 runs (209 atoms): 249 to 2,066 s each on 16 vCPUs (AMD EPYC, Intel Xeon).", "rev-vdW-DF2 single point on a slab in our DFT code, with a search for lower electronic states (209 atoms): 564 s on 32 vCPUs (AMD EPYC).", "r²SCAN+rVV10 single point on a slab in our DFT code, with a search for lower electronic states (209 atoms): 895 s on 32 vCPUs (AMD EPYC).", "optB88-vdW single point on a slab in our DFT code, with a search for lower electronic states (209 atoms): 807 s on 32 vCPUs (AMD EPYC).", "RPBE single point on a slab in our DFT code, with a search for lower electronic states (209 atoms): 799 s on 32 vCPUs (AMD EPYC).", "rev-vdW-DF2 force constants of an adsorbate by finite differences in our DFT code, 10 runs (209 atoms): 1,728 to 4,295 s each on 16 vCPUs (AMD EPYC, Intel Xeon)."]}